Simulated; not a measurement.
{"formula": "Cu9GaAl2", "space_group": "P4/mmm", "property": "electric field gradients and quadrupole couplings", "method": {"name": "r²SCAN", "program": "dft", "known_error": "In our tests on 74 crystals, 83 quadrupole couplings of various elements lay typically 10% from the measured ones, and within 25% four times in five, though small ones can be far off."}, "notes": ["The gradients are for atoms at rest. Vzz is the tensor's principal value of largest size. A coupling is the size of eQVzz/h, for the isotope's tabulated quadrupole moment Q (Stone, IAEA, INDC(NDS)-0833, 2021). A site's number counts its element's sites in the structure's order."], "caution": "Some of these results are doubtful; see the notes after them.", "structure": {"cell": {"a": 3.664, "c": 10.815}, "sites": [["Cu", "1a", 0, 0, 0], ["Cu", "2e", 0, 0.5, 0.5], ["Cu", "2g", 0, 0, 0.333], ["Cu", "4i", 0, 0.5, 0.1671], ["Ga", "1c", 0.5, 0.5, 0], ["Al", "2h", 0.5, 0.5, 0.3337]], "relaxed_in": "r²SCAN", "starting_structure": "a calculated one from the Alexandria database"}, "values": {"sites": {"Cu1": {"Vzz_1e21_V_per_m2": -2.56, "asymmetry": 0.0, "Vzz_axis": "along c", "isotope": "63Cu", "quadrupole_coupling_size_MHz": 13.6, "highest_NQR_line_MHz": 6.81}, "Cu2": {"Vzz_1e21_V_per_m2": -2.59, "asymmetry": 0.07, "Vzz_axis": "at right angles to c", "isotope": "63Cu", "quadrupole_coupling_size_MHz": 13.8, "highest_NQR_line_MHz": 6.89}, "Cu3": {"Vzz_1e21_V_per_m2": -2.29, "asymmetry": 0.0, "Vzz_axis": "along c", "isotope": "63Cu", "quadrupole_coupling_size_MHz": 12.2, "highest_NQR_line_MHz": 6.1}, "Cu4": {"Vzz_1e21_V_per_m2": -2.91, "asymmetry": 0.03, "Vzz_axis": "at right angles to c", "isotope": "63Cu", "quadrupole_coupling_size_MHz": 15.5, "highest_NQR_line_MHz": 7.73}, "Ga": {"Vzz_1e21_V_per_m2": null}, "Al": {"Vzz_1e21_V_per_m2": 0.1, "asymmetry": 0.0, "isotope": "27Al", "quadrupole_coupling_size_MHz": 0.345, "highest_NQR_line_MHz": 0.103}}}, "ground_state": {"method": "r²SCAN", "program": "dft", "energy_above_hull_meV_per_atom": 9, "magnetic_order": "none"}, "notes_on_the_results": {"notes": ["In 10²¹ V/m², Vzz comes out as +0.32 (asymmetry 0.00) at Ga. That isn't given as a value, since it changes much with the k-points.", "At Cu1, a coarser mesh of k-points changes the gradient by 8%.", "By Löwdin's projections, Cu1's d orbitals hold 9.75 electrons, and dxy + dx²−y² − (dxz + dyz)/2 − dz² is −0.04, with z along the axis of Vzz; Cu2's d orbitals hold 9.75 electrons, and dxy + dx²−y² − (dxz + dyz)/2 − dz² is −0.04, with z along the axis of Vzz; Cu4's d orbitals hold 9.75 electrons, and dxy + dx²−y² − (dxz + dyz)/2 − dz² is −0.04, with z along the axis of Vzz. These counts move charge from anions to cations, so they compare only between sites with like neighbours, and to about 0.03 electron. A positive imbalance makes Vzz more positive, but uneven p orbitals, which aren't counted, often outweigh it.", "At Al, a coarser mesh of k-points may change the gradient by up to a quarter, or by 0.04 × 10²¹ V/m² where it is small."]}, "run_times": {"this_property": ["r²SCAN single point with electric field gradients (12 atoms, 1,296 k-points): 17 s on 16 vCPUs (AMD EPYC).", "r²SCAN single point with electric field gradients (12 atoms, 588 k-points): 36 s on 4 vCPUs (AMD EPYC).", "r²SCAN single point (12 atoms, 588 k-points): 44 s on 4 vCPUs (AMD EPYC).", "Together these used 9.9 vCPU-minutes."]}}